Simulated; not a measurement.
{"formula": "Sc2Co3Sn", "space_group": "P6_3/mmc", "property": "magnetocrystalline anisotropy and orbital moments", "method": {"name": "r²SCAN with spin–orbit coupling, in the projected form, by second variation, summed by tetrahedra, without the spins' canting", "program": "dft", "known_error": "On 20 ferromagnetic metals in our tests, given their measured structures and orders, it had the measured easy direction for 16 and the anisotropy constant within a factor of two for 10, but another order can reverse its sign. r²SCAN has no unique form for spins that can tilt. On 60 random magnets with small cells, in the DFT code but with smearing, older PAW data and coarser k-meshes, the spin–orbit part in its multicollinear form, which we trust less, differed from the projected form's by a median of 21%, and had the other sign for 6."}, "notes": ["The anisotropy is for 0 K, and includes the dipolar energy. We haven't tested the orbital moments against measurements.", "The remaining notes are on the crystal's structure and ground state.", "r²SCAN puts the magnetic metals Cr, Fe and Co too low in energy beside many of their compounds, so one that has been made can seem unstable, most of all where that element is among its competing phases.", "r²SCAN can give a metal moments that are too large, or that the real one lacks, and can choose the wrong order."], "structure": {"cell": {"a": 5.09, "c": 8.49}, "sites": [["Sc", "4f", "1/3", "2/3", 0.0741], ["Co", "6h", 0.8207, 0.6414, 0.25], ["Sn", "2a", 0, 0, 0]], "relaxed_in": "r²SCAN", "starting_structure": "a guess, made by putting other elements into another crystal's structure, and relaxing or resizing it with learned potentials"}, "values": {"anisotropy_constant_MJ_per_m3": -0.9, "anisotropy_energy_meV_per_magnetic_atom": -0.18, "easy_plane_at_right_angles_to": "c", "direction_is_clear_of_the_k_point_error": true, "field_that_turns_it_out_of_the_plane_T": 5.1, "spin_magnetisation_T": 0.44, "orbital_moments_μB": {"spins along c": {"Sc": -0.008, "Co": 0.073, "Sn": 0.0}, "spins along a": {"Sc": -0.019, "Co": 0.076, "Sn": 0.002}}}, "ground_state": {"method": "r²SCAN", "program": "dft", "energy_above_hull_meV_per_atom": 41, "magnetic_order": "ferromagnetic"}, "notes_on_the_results": {"notes": ["Spin–orbit coupling is added to the collinear state by second variation. In r²SCAN the spin moments within atomic spheres are Sc −0.35, Co 1.70 μB. The magnetic atoms are taken to be those of Co.", "The spins lie in the plane at right angles to c. Along c they cost 0.178 meV per magnetic atom more, so K = −0.90 MJ/m³, to within about 0.07 from the k-points and how they are summed.", "In meV per magnetic atom, the energy along a less that along c is made of −0.130 from spin–orbit coupling in second variation with smearing, −0.027 from removing the smearing and −0.022 from the dipolar fields between the atoms (without a sample's shape). Half the change in each element's spin–orbit energy is Sc −0.008, Co −0.042, Sn −0.079. That splits what two elements cause together equally between them, and would add up to the first part if second order were exact.", "Orbital moments are means over a site's atoms, projected on orthogonalised (Löwdin) atomic orbitals, in second variation, and positive where parallel to the atom's spin.", "As a magnet it has no easy axis, and so no magnetic hardness.", "The dipolar part is summed over the spin density of the run without spin–orbit coupling. It leaves out each atom's field on itself, taking an atom to be all the points that lie nearest to it. With touching spheres as the atoms, it would be −0.020 meV per magnetic atom, in place of −0.022.", "In its projected form, r²SCAN sees the spin density only along the direction that is being tested, so a tilt of the spins away from that direction has no exchange field. Symmetry lets the spins cant when they lie along some of these directions. The projected form leaves out the energy of that canting, which can exceed the whole anisotropy, and reverse its sign.", "The finest k-mesh has 8,640 points. The directions' energies are summed on it by tetrahedra, which have no smearing but converge more slowly with the k-mesh. The density, the spin and orbital moments and the elements' shares have a Gaussian smearing of 0.1 eV. The PAW data and the cutoff, of 561 eV, are the defaults of the DFT code."]}, "run_times": {"this_property": ["r²SCAN single point (12 atoms, 320 k-points, spin-polarised): 29 s on 4 vCPUs (Intel Xeon).", "NumPy and SciPy, dipolar sum over the spin density: 7 s on 4 vCPUs (Intel Xeon).", "r²SCAN single point with force-theorem magnetic anisotropy, continued from the converged state, 2 runs (12 atoms, 320 k-points, spin-polarised): 4.6 min (2,560-point k-mesh for the non-self-consistent bands) and 8.9 min (8,640-point k-mesh for the non-self-consistent bands) on 4 vCPUs (Intel Xeon).", "Together these used 56 vCPU-minutes."]}}